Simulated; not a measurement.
{"formula": "ZnAl2Cl8", "space_group": "C2/m", "property": "refractive index and optical absorption", "method": {"name": "r²SCAN+rVV10 by independent particles, moved to HSE06's gap, without excitons, local fields, phonons or spin–orbit coupling", "program": "dft", "known_error": "In our tests on 54 crystals with direct gaps over 1.2 eV, it missed the refractive index measured below the gap by 3% on average, while Abbe numbers were about a quarter too high, and absorption near the edge was often only half the measured."}, "notes": ["Local fields would lower the index and the absorption most for light polarised perpendicular to its chains.", "The onsets rest on HSE06's gap, which is too narrow in such halides, and leave out excitons, which lower a real edge and so take back part of that error. In our tests on five, that gap lay from 1.5 eV under the measured edge of absorption to 0.3 above it.", "The remaining notes are on the crystal's structure and ground state.", "The gap of a halide in r²SCAN+rVV10 is typically 25 to 35% too narrow, by our tests."], "caution": "The crystal's structure or ground state is in some doubt; see the notes after the results.", "values": {"refractive_index_at_long_wavelengths": 1.7, "electronic_permittivity": 2.9, "refractive_index_at_589_nm": 1.72, "refractive_index_at_589_nm_by_polarisation": {"along b": 1.7, "at 40° from a": 1.73, "at 38° from c": 1.74}, "birefringence_at_long_wavelengths": 0.041, "birefringence_at_589_nm": 0.044, "abbe_number": 47, "onset_of_direct_absorption_at_1_per_μm_eV": 6.04, "onset_above_band_gap_eV": 0.22, "onset_of_direct_absorption_at_10_per_μm_eV": 6.33, "direct_absorption_at_589_nm_per_μm": 0, "efficiency_of_an_ideal_solar_cell_0.5_μm_thick_by_direct_absorption_percent": 0.0}, "structure": {"cell": {"a": 12.563, "b": 7.513, "c": 5.877, "beta": 92.57}, "sites": [["Zn", "2a", 0, 0, 0], ["Al", "4i", 0.1762, 0, 0.6272], ["Cl", "4i", 0.1674, 0, 0.2596], ["Cl", "4i", 0.3376, 0, 0.7325], ["Cl", "8j", 0.0858, 0.22, 0.7651]], "relaxed_in": "r²SCAN+rVV10", "starting_structure": "a calculated one from the Alexandria database"}, "ground_state": {"method": "r²SCAN+rVV10", "program": "dft", "energy_above_hull_meV_per_atom": 39, "magnetic_order": "none"}, "notes_on_the_results": {"notes": ["Every transition is moved up by 0.91 eV, which makes the least direct gap 5.82 eV, as in HSE06. That is also its band gap.", "The transition across r²SCAN+rVV10's least direct gap, at Γ, is forbidden or nearly so: its Kane energy 2|p|²/m is under 0.01 eV. The first transition at that point whose mean Kane energy is 1 eV or more lies 0.27 eV higher.", "Some polarisation reaches 1 per μm at 5.99 eV, and at 6.32 eV all of them do, a spread of 0.33 eV. The first polarisation lies along b and the last at 12° from a, 90° apart.", "Up to 13 eV, the mean ε₂, smoothed by 0.1 eV, has peaks of 0.77 at 6.5 eV, 0.75 at 7.2 eV and 5.4 at 10.7 eV.", "The remaining notes are on the crystal's structure and ground state.", "The crystal's relaxation moved far from the starting structure.", "Another structure of this formula, one built by analogy with a form of MgAl₂Cl₈, in space group C2/c, lies 6 meV per atom below the crystal."]}, "run_times": {"this_property": ["HSE06 single point with band energies (11 atoms, 36 k-points, bands at 4 k-points): 11 s on 16 vCPUs (AMD EPYC).", "r²SCAN+rVV10 single point with independent-particle optics (11 atoms, 72 k-points, 36-point k-mesh for the optics, 88 bands, k·p interpolation between the k-points): 58 s on 4 vCPUs (Intel Xeon).", "r²SCAN+rVV10 single point with independent-particle optics (11 atoms, 72 k-points, 1 k-point for the optics, 29 empty bands): 33 s on 4 vCPUs (Intel Xeon).", "Together these used 9.0 vCPU-minutes."]}}